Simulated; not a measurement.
{"formula": "Mo2S3", "space_group": "P2_1/m", "property": "a calculation that gave no result", "of": "the formation energy and the cohesive energy", "method": {"name": "the RPA on formation and cohesion, starting from the crystal as relaxed in r²SCAN", "program": "VASP 6.6.1", "in_general": "Exact exchange plus correlation in the random-phase approximation (RPA), on r²SCAN's orbitals, for the relaxed crystal, its elements and most free atoms, without vibrations. It takes metals and magnets. In our tests it missed 41 measured formation enthalpies by 0.05 eV per atom on average, and r²SCAN by 0.07. Twelve light insulators' cohesive energies were 0.1 to 0.4 eV per atom below the measurements in Goldzak et al. (2022). VASP gives the exchange and correlation energies. In a second check, our DFT code repeats them for the crystal and most elements, but no free atom. Our own scripts combine and extrapolate runs with several cutoffs, k-meshes, boxes and frozen cores."}, "notes": ["Its times may leave out other runs that it had begun."], "structure": {"cell": {"a": 6.138, "b": 3.208, "c": 8.693, "beta": 102.66}, "sites": [["Mo", "2e", 0.1072, 0.25, 0.1233], ["Mo", "2e", 0.3147, 0.25, 0.511], ["S", "2e", 0.5043, 0.25, 0.3043], ["S", "2e", 0.7266, 0.25, 0.0142], ["S", "2e", 0.9706, 0.25, 0.6578]], "relaxed_in": "r²SCAN", "starting_structure": "a measured one from the Crystallography Open Database"}, "notes_on_the_results": {"notes": ["Started afresh, as the RPA's runs are, r²SCAN didn't reach the state that it was relaxed in. It changed one Mo atom's moment from 0.1 to 0.0 μB and the cell's net moment from 0.3 to 0.0 μB."]}, "run_times": {"this_calculation": ["Choice of k-meshes: 1 s on 4 vCPUs (Intel Xeon).", "VASP, r²SCAN ground state, 2 runs (10 atoms, spin-polarised): 45 s (6 k-points) and 86 min (1,296 k-points) on 16 vCPUs (Intel Xeon).", "Together these used 23 vCPU-hours."]}}